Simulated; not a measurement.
{"formula": "C5H11N2O5P", "space_group": "P-1", "property": "band gap", "method": {"name": "HSE06, without phonons or spin–orbit coupling, but for the values that name the coupling", "program": "dft", "known_error": "In our tests on crystals of molecules or rare-gas atoms, HSE06's gap was 2 to 4.6 eV narrower than our G₀W₀'s and 3.8 narrower than one measured band gap, though 0.3 above one edge of absorption."}, "notes": ["Coordinates of k are in the reciprocal axes of the conventional cell."], "values": {"band_gap_eV": 4.54, "gap_type": "indirect", "valence_top_at": "zone-boundary point k = (0.5, 0.5, 0)", "conduction_bottom_at": "zone-boundary point k = (0.5, 0, 0.5)", "least_direct_gap_eV": 4.64, "least_direct_gap_at": "zone-boundary point k = (0.5, 0.5, 0.5)", "band_gap_with_spin_orbit_eV": 4.54}, "structure": {"cell": {"a": 7.135, "b": 7.724, "c": 8.795, "alpha": 78.44, "beta": 72.47, "gamma": 68.8}, "sites": [["C", "2i", 0.0648, 0.1968, 0.0308], ["C", "2i", 0.1819, 0.0261, 0.0859], ["C", "2i", 0.2543, 0.1489, 0.7648], ["C", "2i", 0.3419, 0.9078, 0.9761], ["C", "2i", 0.3758, 0.9763, 0.8117], ["H", "2i", 0.0024, 0.3823, 0.8326], ["H", "2i", 0.0616, 0.7096, 0.8901], ["H", "2i", 0.1264, 0.3534, 0.3149], ["H", "2i", 0.1506, 0.982, 0.2133], ["H", "2i", 0.1725, 1.025, 0.4862], ["H", "2i", 0.2434, 0.4979, 0.2881], ["H", "2i", 0.2725, 0.207, 0.6408], ["H", "2i", 0.4222, 0.5171, 0.6495], ["H", "2i", 0.434, 0.6953, 0.1439], ["H", "2i", 0.4183, 0.3356, 0.056], ["H", "2i", 0.496, 0.8925, 0.7225], ["P", "2i", 0.2205, 0.7241, 0.5074], ["O", "2i", 0.0114, 0.2203, 0.4694], ["O", "2i", 0.1899, 0.4358, 0.2311], ["O", "2i", 0.2733, 0.6022, 0.6651], ["O", "2i", 0.2875, 0.9013, 0.4893], ["O", "2i", 0.3516, 0.6132, 0.3654], ["N", "2i", 0.1011, 0.2564, 0.8729], ["N", "2i", 0.4558, 0.7376, 0.0246]], "relaxed_in": "r²SCAN+rVV10", "starting_structure": "a measured one from the Crystallography Open Database"}, "ground_state": {"method": "r²SCAN+rVV10", "program": "dft", "energy_above_hull_meV_per_atom": 112, "band_gap_eV": 3.73, "magnetic_order": "none"}, "notes_on_the_results": {"notes": ["Spin–orbit coupling doesn't change the gap in r²SCAN on this structure, and so is taken not to change HSE06's."]}, "run_times": {"this_property": ["HSE06 single point with band energies (48 atoms, 18 k-points, bands at 6 k-points): 23 s on 16 vCPUs (AMD EPYC).", "r²SCAN single point, 2 runs (48 atoms): 7 s (36 k-points) and 15 s (100 k-points) on 16 vCPUs (AMD EPYC).", "r²SCAN single point with band energies, 3 runs (48 atoms, 36 k-points): from 11 s (bands at 36 k-points) to 15 s (bands at 94 k-points) on 16 vCPUs (AMD EPYC), summing to 37 s.", "r²SCAN+SOC single point with band energies (48 atoms, 36 k-points, with a search for the band edges over many further k-points): 23 s on 16 vCPUs (AMD EPYC).", "Together these used 28 vCPU-minutes.", "Of these, the runs added for a study of the band edges with spin–orbit coupling (methods run: r²SCAN, r²SCAN+SOC) used 22 vCPU-minutes.", "A calculation may also rest on runs that weren't added for it."]}}